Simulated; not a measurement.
{"material": "GaN with Sb on 4.17% of the cation sites, stress-free", "wanted": "its permittivity, stiffness and piezoelectric constants", "series": ["GaN with 2 X on cation sites, in a cell of 48 formula units, stress-free: the element X changes", "GaN with n Sb on cation sites, in a cell of 48 formula units, stress-free: the number n changes"], "method": "Plane-wave PAW DFT in our DFT code, at 0 K, in a neutral periodic cell of 48 formula units, Ga46Sb2N48, with a smooth cutoff centred at 570 eV (510 in HSE06). Structures were searched with the learned potential PET-MAD, and relaxed on the forces of r²SCAN+rVV10. The cations are in one fixed quasi-random arrangement. The cell's a and c are relaxed, and it keeps its hexagonal shape. Values in r²SCAN, PBEsol, LDA and HSE06 are each relaxed again in that functional, on its own lattice. Gaps are between the last filled and the first empty level on four k-points that include Γ, after a search for lower electronic states. Optical permittivities and Born charges are by perturbation theory, on k-points that our DFT code refines. The ions' harmonic response, the stiffness and the Berry phases are by finite differences on a shifted 2×2×2 k-mesh, and in HSE06 on those four points.", "definitions": "Permittivities are relative and at fixed strain, stiffnesses are at fixed field, and piezoelectric constants are the proper ones. All are those of one domain, with no part from moving walls, hopping defects or a change of phase. Axis 3 is c, from a cation to the anion that it bonds along c, and the tensors are averaged about it. d33f = e33/C33 and e31f = e31 − e33·C13/C33 are a clamped film's, kt² = e33²/(e33² + ε₀·ε33·C33), and the sound speed is the longitudinal one at open circuit. The effective polar frequency is that at which one vibration with all the Born charges' strength would give the ions' part of the permittivity. The shifts are means along axis 3, for a field or a strain along it, and linearity is tested only there. Coordinations are Hoppe's effective ones.", "known_errors": ["Mean errors of r²SCAN+rVV10 against measurements at room temperature, with marks that were set beforehand: undoped wurtzites' stiffness, 5% on 15 values (mark 10%); undoped wurtzites' piezoelectric constants, 17% on 6 values (mark 20%); undoped wurtzites' static permittivity, 8% on 5 values (mark 15%); d33 in wurtzite alloys other than AlScN, 57% on 4 values (mark 30%), which misses; their gain in d33, 37% on 6 changes with doping (mark 50%); wurtzites' optical permittivity, 12% on 11 values (mark 10%) and 37% on 5 changes with doping (mark 50%), which misses.", "For GaN alone, the sizes were off by these amounts: static permittivity +0 to +1% (2 values); stiffness −2 to +5% (5 values); optical permittivity +1% (1 value).", "Most alloys' measured values are films' or resonators', and laboratories differ by up to about half, so that error may not all be the method's. Strained films, GaN's piezoelectric constants and hosts other than AlN, GaN and ZnO weren't checked against measurements.", "Against denser k-meshes, in three alloys, the semilocal permittivities, stiffnesses and e33 moved by 0.2% at most, and the shears' e by under 2%.", "In 8 polar cells VASP, along our DFT code's patterns of shifts, differed on average by 12.6% in the ions' part of ε33, 1.2% in e33 and 0.3% in C33.", "In 12 nitride alloys, the standard deviation between two or three quasi-random arrangements was 0 to 8% in e33, 1 to 12% in d33f and 0 to 5% in ε33."], "doubts": ["Some of these results are doubtful; see the notes after them."], "phases": {"wurtzite": {"static_permittivity_33": {"r²SCAN+rVV10": 12.56, "r²SCAN": 12.68, "PBEsol": 14.19, "LDA": 13.35, "HSE06": 11.89}, "static_permittivity_11": {"r²SCAN+rVV10": 11.29, "r²SCAN": 11.4, "PBEsol": 12.75, "LDA": 11.87, "HSE06": 10.59}, "optical_permittivity_33": {"r²SCAN+rVV10": 5.97, "r²SCAN": 5.96, "PBEsol": 6.6, "LDA": 6.34, "HSE06": 5.56}, "optical_permittivity_11": {"r²SCAN+rVV10": 5.78, "r²SCAN": 5.77, "PBEsol": 6.35, "LDA": 6.12, "HSE06": 5.41}, "e33_C_per_m2": {"r²SCAN+rVV10": 0.3, "r²SCAN": 0.21, "PBEsol": 0.1, "LDA": 0.25, "HSE06": 0.34}, "e31_C_per_m2": {"r²SCAN+rVV10": -0.36, "r²SCAN": -0.32, "PBEsol": -0.34, "LDA": -0.38, "HSE06": -0.35}, "e15_C_per_m2": {"r²SCAN+rVV10": -0.26, "r²SCAN": -0.23, "PBEsol": -0.24, "LDA": -0.27, "HSE06": -0.26}, "d33_pm_per_V": {"r²SCAN+rVV10": 1.4, "r²SCAN": 1.1, "PBEsol": 0.8, "LDA": 1.3, "HSE06": 1.5}, "d31_pm_per_V": {"r²SCAN+rVV10": -1.0, "r²SCAN": -0.9, "PBEsol": -1.0, "LDA": -1.1, "HSE06": -1.1}, "d15_pm_per_V": {"r²SCAN+rVV10": -2.9, "r²SCAN": -2.5, "PBEsol": -2.8, "LDA": -3.0, "HSE06": -2.8}, "d33f_pm_per_V": {"r²SCAN+rVV10": 0.8, "r²SCAN": 0.58, "PBEsol": 0.3, "LDA": 0.68, "HSE06": 0.93}, "e31f_C_per_m2": {"r²SCAN+rVV10": -0.44, "r²SCAN": -0.37, "PBEsol": -0.37, "LDA": -0.45, "HSE06": -0.44}, "thickness_coupling_kt2_percent": {"r²SCAN+rVV10": 0.2, "r²SCAN": 0.1, "PBEsol": 0.0, "LDA": 0.1, "HSE06": 0.3}, "C33_GPa": {"r²SCAN+rVV10": 370, "r²SCAN": 364, "PBEsol": 343, "LDA": 372, "HSE06": 370}, "C11_GPa": {"r²SCAN+rVV10": 340, "r²SCAN": 336, "PBEsol": 320, "LDA": 341, "HSE06": 343}, "C12_GPa": {"r²SCAN+rVV10": 131, "r²SCAN": 127, "PBEsol": 123, "LDA": 133, "HSE06": 128}, "C13_GPa": {"r²SCAN+rVV10": 99, "r²SCAN": 96, "PBEsol": 94, "LDA": 101, "HSE06": 97}, "C44_GPa": {"r²SCAN+rVV10": 90, "r²SCAN": 91, "PBEsol": 84, "LDA": 89, "HSE06": 93}, "sound_speed_along_c_km_per_s": {"r²SCAN+rVV10": 7.74, "r²SCAN": 7.7, "PBEsol": 7.47, "LDA": 7.67, "HSE06": 7.77}, "gap_eV": {"r²SCAN+rVV10": 0.97, "r²SCAN": 0.95, "PBEsol": 0.66, "LDA": 0.82, "HSE06": 1.58}, "lattice_constants_A": {"r²SCAN+rVV10": [3.193, 5.221], "r²SCAN": [3.201, 5.233], "PBEsol": [3.199, 5.231], "LDA": [3.169, 5.185], "HSE06": [3.201, 5.224]}, "what_explains_them_in_r²SCAN+rVV10": {"c_over_a": 1.635, "mean_u": 0.3785, "least_and_most_buckling_of_a_column_A": [0.19, 0.77], "volume_per_cation_site_A3": 23.06, "density_g_per_cm3": 6.186, "by_element": {"Ga": {"coordination": 4.0, "bond_A": 1.95, "bader_charge_e": 1.66, "born_charge_11_33_e": [2.67, 2.81], "shift_against_N_pm_per_MV_per_cm": 0.27, "shift_against_N_pm_per_percent_of_strain": 0.68}, "Sb": {"coordination": 3.1, "bond_A": 2.12, "bader_charge_e": 1.54, "born_charge_11_33_e": [2.9, 3.35], "shift_against_N_pm_per_MV_per_cm": 0.36, "shift_against_N_pm_per_percent_of_strain": 0.68}, "N": {"coordination": 3.9, "bond_A": 1.953, "bader_charge_e": -1.66, "born_charge_11_33_e": [-2.68, -2.83]}}, "largest_shear_stress_that_the_held_shape_leaves_GPa": 0.5, "effective_polar_frequency_11_33_per_cm": [490, 473], "ions'_part_of_the_permittivity_33": {"linear": 6.59, "between fields of ±1 MV/cm": 6.59}, "with_the_ions_clamped": {"e33_C_per_m2": -0.92, "C33_GPa": 435}, "ions'_part_of_e33_C_per_m2": {"linear": 1.21, "between strains of ±0.5%": 1.21}}}}, "changes": {"from": "GaN, stress-free", "the wurtzite phase's static permittivity along c": {"r²SCAN+rVV10": 2.02, "r²SCAN": 2.05, "PBEsol": 3.0, "LDA": 2.65, "HSE06": 1.61, "methods_agree_on_the_sign": "yes"}, "the wurtzite phase's e33, in C/m²": {"r²SCAN+rVV10": -0.49, "r²SCAN": -0.52, "PBEsol": -0.65, "LDA": -0.56, "HSE06": -0.43, "methods_agree_on_the_sign": "yes"}, "the wurtzite phase's d33 with its plane clamped, in pm/V": {"r²SCAN+rVV10": -1.16, "r²SCAN": -1.24, "PBEsol": -1.66, "LDA": -1.3, "HSE06": -0.99, "methods_agree_on_the_sign": "yes"}, "the wurtzite phase's thickness coupling kt², in %": {"r²SCAN+rVV10": -1.4, "r²SCAN": -1.3, "PBEsol": -1.5, "LDA": -1.6, "HSE06": -1.3, "methods_agree_on_the_sign": "yes"}, "the wurtzite phase's C33, in GPa": {"r²SCAN+rVV10": -34, "r²SCAN": -35, "PBEsol": -39, "LDA": -37, "HSE06": -31, "methods_agree_on_the_sign": "yes"}}, "r²SCAN+rVV10_structure_of_the_wurtzite_phase": {"cell_A": [[9.58, 0.0, 0.0], [0.0, 11.062, 0.0], [0.0, 0.0, 10.443]], "fractional_positions": {"Ga": "0.9991 0.0007 0.0024; 0.1640 0.2519 0.0013; 0.9997 0.1673 0.2512; 0.1653 0.4181 0.2514; 0.0028 0.0031 0.5034; 0.1600 0.2572 0.5025; 0.9994 0.1675 0.7519; 0.1647 0.4197 0.7507; 0.9992 0.5001 0.0015; 0.1662 0.7490 0.0023; 0.0001 0.6674 0.2499; 0.1675 0.9174 0.2490; 0.9968 0.5019 0.5002; 0.1682 0.7479 0.5008; 0.0021 0.6665 0.7533; 0.1597 0.9145 0.7563; 0.3322 0.0005 0.0005; 0.4997 0.2504 0.0011; 0.3311 0.1694 0.2471; 0.4999 0.4156 0.2484; 0.5001 0.2517 0.4998; 0.3281 0.1718 0.7564; 0.4953 0.4128 0.7529; 0.3317 0.4999 0.0008; 0.5002 0.7475 0.9839; 0.3323 0.6668 0.2486; 0.5062 0.9138 0.2375; 0.3341 0.5003 0.4995; 0.5050 0.7441 0.5072; 0.3304 0.6667 0.7502; 0.4979 0.9198 0.7540; 0.6679 0.0026 0.9976; 0.8323 0.2495 0.0006; 0.6661 0.1660 0.2498; 0.8326 0.4148 0.2485; 0.6727 0.9923 0.4947; 0.8315 0.2477 0.4997; 0.6644 0.1663 0.7472; 0.8351 0.4121 0.7530; 0.6662 0.4995 0.9877; 0.8314 0.7503 0.9888; 0.8346 0.9189 0.2509; 0.6691 0.4907 0.5127; 0.8401 0.7530 0.5113; 0.6688 0.6648 0.7258; 0.8332 0.9210 0.7517", "Sb": "0.3515 0.0008 0.5035; 0.6631 0.6682 0.2608", "N": "0.0020 0.0012 0.1898; 0.1644 0.2520 0.1886; 0.9999 0.1679 0.4388; 0.1645 0.4211 0.4386; 0.0005 0.0027 0.6899; 0.1637 0.2534 0.6898; 0.9994 0.1667 0.9395; 0.1652 0.4174 0.9387; 0.9986 0.5009 0.1894; 0.1663 0.7507 0.1902; 0.0004 0.6681 0.4375; 0.1679 0.9178 0.4394; 0.9975 0.5008 0.6880; 0.1659 0.7505 0.6877; 0.0014 0.6656 0.9401; 0.1648 0.9155 0.9430; 0.3350 0.0009 0.1904; 0.4995 0.2492 0.1887; 0.3252 0.1792 0.4358; 0.5017 0.4173 0.4371; 0.3224 0.0045 0.7047; 0.4951 0.2471 0.6873; 0.3312 0.1684 0.9428; 0.4953 0.4152 0.9390; 0.3326 0.4998 0.1890; 0.4924 0.7489 0.1685; 0.3362 0.6670 0.4370; 0.5592 0.8770 0.4054; 0.3325 0.5001 0.6871; 0.4899 0.7567 0.6947; 0.3291 0.6648 0.9364; 0.4999 0.9196 0.9394; 0.6711 0.0026 0.1827; 0.8331 0.2487 0.1885; 0.6642 0.1631 0.4377; 0.8328 0.4142 0.4369; 0.6642 0.9993 0.6847; 0.8331 0.2470 0.6871; 0.6654 0.1685 0.9356; 0.8363 0.4146 0.9390; 0.6665 0.4924 0.1746; 0.8372 0.7539 0.1781; 0.6754 0.6589 0.5240; 0.8463 0.9163 0.4384; 0.6651 0.4849 0.7002; 0.8449 0.7574 0.6987; 0.6673 0.6656 0.9266; 0.8335 0.9199 0.9380"}}, "notes_on_the_results": {"doubts": ["The methods disagree widely on the wurtzite phase's d33 with its plane clamped, in pm/V: from 0.3 to 0.93."]}, "run_times": ["one phase's search with PET-MAD, and its r²SCAN+rVV10 relaxations in our DFT code, 2 runs (96 atoms): 275 to 333 s each on 8 vCPUs (AMD EPYC, Intel Xeon).", "r²SCAN+rVV10 relaxations and responses to fields and strains, for 1 phase, in our DFT code (96 atoms): 131 s on one H200.", "the phases relaxed again in r²SCAN, in our DFT code, with steps from PET-MAD (96 atoms): 99 s on 8 vCPUs (AMD EPYC).", "r²SCAN relaxations and responses to fields and strains, for 1 phase, in our DFT code (96 atoms): 84 s on one H200.", "the phases relaxed again in PBEsol, in our DFT code, with steps from PET-MAD (96 atoms): 71 s on 8 vCPUs (AMD EPYC).", "PBEsol relaxations and responses to fields and strains, for 1 phase, in our DFT code (96 atoms): 72 s on one H200.", "the phases relaxed again in LDA, in our DFT code, with steps from PET-MAD (96 atoms): 103 s on 8 vCPUs (AMD EPYC).", "LDA relaxations and responses to fields and strains, for 1 phase, in our DFT code (96 atoms): 63 s on one H200.", "HSE06 relaxations and responses to fields and strains, for 1 phase, in our DFT code (96 atoms): 246 s on one H200."]}